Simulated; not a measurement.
{"formula": "Ba7RhAu3", "space_group": "Cm", "property": "electric field gradients and quadrupole couplings", "method": {"name": "r²SCAN", "program": "dft", "known_error": "These runs use's own PAW data, which differ from the ground state's."}, "notes": ["The gradients are for atoms at rest. Vzz is the tensor's principal value of largest size. A coupling is the size of eQVzz/h, for the isotope's tabulated quadrupole moment Q (Stone, IAEA, INDC(NDS)-0833, 2021). A site's number counts its element's sites in the structure's order.", "Spin–orbit coupling is left out, which can move the gradients at and beside Au. In our tests it moved some heavy elements' by next to nothing, and Bi's in Bi₂Se₃ by over half."], "caution": "Some of these results are doubtful; see the notes after them.", "values": {"sites": {"Ba1": {"Vzz_1e21_V_per_m2": 6.69, "asymmetry": 0.29, "isotope": "137Ba", "quadrupole_coupling_size_MHz": 38.2, "highest_NQR_line_MHz": 19.4}, "Ba2": {"Vzz_1e21_V_per_m2": -3.62, "asymmetry": 0.13, "isotope": "137Ba", "quadrupole_coupling_size_MHz": 20.7, "highest_NQR_line_MHz": 10.4}, "Ba3": {"Vzz_1e21_V_per_m2": -2.97, "asymmetry": 0.24, "isotope": "137Ba", "quadrupole_coupling_size_MHz": 16.9, "highest_NQR_line_MHz": 8.55}, "Ba4": {"Vzz_1e21_V_per_m2": 11.5, "asymmetry": 0.2, "isotope": "137Ba", "quadrupole_coupling_size_MHz": 65.5, "highest_NQR_line_MHz": 32.9}, "Ba5": {"Vzz_1e21_V_per_m2": 5.04, "asymmetry": 0.34, "isotope": "137Ba", "quadrupole_coupling_size_MHz": 28.8, "highest_NQR_line_MHz": 14.7}, "Rh": {"Vzz_1e21_V_per_m2": 4.3, "asymmetry": 0.56}, "Au1": {"Vzz_1e21_V_per_m2": 14.1, "asymmetry": 0.77, "Vzz_axis": "towards a neighbouring Ba", "isotope": "197Au", "quadrupole_coupling_size_MHz": 186, "highest_NQR_line_MHz": 102}, "Au2": {"Vzz_1e21_V_per_m2": -11.1, "asymmetry": 0.67, "Vzz_axis": "at 64° to its shortest bond (to Ba)", "isotope": "197Au", "quadrupole_coupling_size_MHz": 146, "highest_NQR_line_MHz": 78.5}}}, "structure": {"cell": {"a": 9.96, "b": 12.193, "c": 7.99, "beta": 114.05}, "sites": [["Ba", "2a", 0, 0, 0], ["Ba", "2a", 0.1799, 0, 0.6108], ["Ba", "2a", 0.5006, 0, 0.1522], ["Ba", "4b", 0.0901, 0.3401, 0.6686], ["Ba", "4b", 0.2631, 0.2537, 0.2332], ["Rh", "2a", 0.3284, 0, 0.3673], ["Au", "2a", 0.8148, 0, 0.5226], ["Au", "4b", 0.4091, 0.2274, 0.9249]], "relaxed_in": "r²SCAN", "starting_structure": "a calculated one from the Alexandria database"}, "ground_state": {"method": "r²SCAN", "program": "dft", "energy_above_hull_meV_per_atom": 57, "magnetic_order": "none"}, "notes_on_the_results": {"notes": ["By Löwdin's projections in the DFT code, Au1's d orbitals hold 9.74 electrons, and dxy + dx²−y² − (dxz + dyz)/2 − dz² is +0.01, with z along the axis of Vzz; Au2's d orbitals hold 9.70 electrons, and dxy + dx²−y² − (dxz + dyz)/2 − dz² is −0.01, with z along the axis of Vzz. These counts move charge from anions to cations, so they compare only between sites with like neighbours, and to about 0.03 electron. A positive imbalance makes Vzz more positive, but uneven p orbitals, which aren't counted, often outweigh it.", "The gradient at Au1 and Au2 is less sure than the known error says. Those of linear gold(I) were 11 to 38% too small, and those of square-planar gold(III) up to 1.9 mm/s off, most of all where the measured one is near zero.", "At Ba1, Ba2, Ba3, Ba4, Ba5 and Rh, a coarser mesh of k-points may change the gradient by up to a quarter, or by 0.04 × 10²¹ V/m² where it is small."]}, "run_times": {"this_property": ["r²SCAN single point with electric field gradients (11 atoms, 490 k-points): 76 s on 16 vCPUs (Intel Xeon).", "r²SCAN single point with electric field gradients on a coarser k-mesh as a check (11 atoms, 245 k-points): 2.1 min on 4 vCPUs (Intel Xeon).", "r²SCAN single point (11 atoms, 245 k-points): 80 s on 16 vCPUs (Intel Xeon).", "Together these used 50 vCPU-minutes."]}}